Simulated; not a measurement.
{"formula": "Cu2FeO4", "space_group": "Imma", "property": "refractive index and optical absorption", "method": {"name": "r²SCAN+U by independent particles, moved to HSE06's gap, without excitons, local fields, phonons or spin–orbit coupling", "program": "dft", "known_error": "We have no test on magnets, and in our tests on 54 other crystals with direct gaps over 1.2 eV, it missed the refractive index measured below the gap by 3% on average."}, "notes": ["HSE06 can hold up moments and open a false gap in a compound that is really a metal, as many with one d electron or a mixed valence are.", "The onsets share the error of HSE06's gap. In our tests on 44 magnetic insulators of 3d metals, HSE06 missed the measured gap, mostly an edge of absorption, by 0.7 eV on average, and was usually too wide.", "The remaining notes are on the crystal's structure and ground state.", "r²SCAN binds monovalent Cu in oxides too weakly against divalent Cu and the metal, by about 0.1 eV for each Cu atom in our test against measurement. So it makes Cu₂O unstable against CuO and Cu, though the real one is stable.", "r²SCAN+U can choose the wrong magnetic order, or give one to a crystal that really has none."], "caution": "Some of these results are doubtful; see the notes after them.", "structure": {"cell": {"a": 6.06, "b": 6.039, "c": 7.828}, "sites": [["Cu", "4c", 0.25, 0.25, 0.25], ["Cu", "4e", 0, 0.25, 0.6195], ["Fe", "4a", 0, 0, 0], ["O", "8h", 0, 0.0287, 0.2544], ["O", "8i", 0.2202, 0.25, -0.0018]], "relaxed_in": "r²SCAN+U (U = 2.5 eV on Fe)", "starting_structure": "a calculated one, made by putting other elements into a structure from the Materials Project or the Crystallography Open Database and relaxing it with the learned potential PET-OMat"}, "values": {"refractive_index_at_long_wavelengths": 3.15, "electronic_permittivity": 9.94, "refractive_index_at_589_nm": 4.42, "refractive_index_at_589_nm_by_polarisation": {"along a": 4.5, "along b": 4.91, "along c": 3.79}, "birefringence_at_long_wavelengths": 0.484, "birefringence_at_589_nm": 1.128, "abbe_number": null, "onset_of_direct_absorption_at_1_per_μm_eV": 1.71, "onset_above_band_gap_eV": 0.21, "onset_of_direct_absorption_at_10_per_μm_eV": 1.8, "direct_absorption_at_589_nm_per_μm": 21, "efficiency_of_an_ideal_solar_cell_0.5_μm_thick_by_direct_absorption_percent": 24.8}, "ground_state": {"method": "r²SCAN+U", "program": "dft", "energy_above_hull_meV_per_atom": 80, "magnetic_order": "antiferromagnetic"}, "notes_on_the_results": {"notes": ["Every transition is moved up by 1.50 eV, which makes the least direct gap 1.66 eV, as in HSE06. The band gap in HSE06 is 1.50 eV, and without phonons nothing is absorbed between the two.", "The transition across r²SCAN+U's least direct gap is forbidden or nearly so: its Kane energy 2|p|²/m is under 0.01 eV. No transition at that point up to 3.0 eV higher has a mean Kane energy of 1 eV.", "Some polarisation reaches 1 per μm at 1.67 eV, and at 1.80 eV all of them do, a spread of 0.14 eV. By axis, it is first reached at 1.67 eV along a, 1.72 eV along b and 1.80 eV along c.", "Up to 9 eV, the mean ε₂, smoothed by 0.1 eV, has peaks of 17 at 2.3 eV, 16 at 2.7 eV, 6.3 at 4.2 eV and 5.5 at 5.1 eV.", "Light of 589 nm lies above the direct gap, so the index there is the real part of a complex one, which we haven't tested and which can change fast with the wavelength. The mean index doesn't rise from 656 nm to 486, where it is 4.39 and 3.52, so it has no Abbe number.", "Sunlight (AM1.5G) offers 29.0 mA/cm² above the band gap of 1.50 eV, of which a film 500 nm thick on a mirror, with no reflection at its front, absorbs 22.6 by direct transitions. With only the radiative loss of a perfect absorber with that gap, a film's efficiency would be 24.8%. That is as uncertain as the absorption near the edge.", "The shift exceeds the gap that it corrects, so the strength of the absorption near the edge is uncertain. Where that absorption is strong, the index is uncertain too, even at long wavelengths. In a magnet one shift for all transitions is crude, and those within an ion's own shell, which colour many such crystals, are missing. Its magnetic order, with its orbitals, has less symmetry than the given structure, and so adds to any difference between polarisations. Domains, or warmth, would average that part out.", "The remaining notes are on the crystal's structure and ground state.", "Another structure of this formula, one from Alexandria in space group I4_1/amd, lies 15 meV per atom below the crystal.", "In its magnetic order, a distortion shifts atoms by up to 0.02 Å, which is averaged out in the structure that is given.", "The crystal has moments on Cu, which has no U, and in our tests on such compounds so narrow a gap in r²SCAN+U was typically a seventh of HSE06's."]}, "run_times": {"this_property": ["HSE06 single point with band energies (28 atoms, 36 k-points, bands at 6 k-points, spin-polarised): 1.8 min on 16 vCPUs (AMD EPYC).", "r²SCAN+U single point with independent-particle optics (28 atoms, 384 k-points, 192-point k-mesh for the optics, 245 bands, k·p interpolation between the k-points, spin-polarised): 3.8 min on 16 vCPUs (AMD EPYC).", "r²SCAN+U single point with independent-particle optics (28 atoms, 384 k-points, 1 k-point for the optics, 52 empty bands, spin-polarised): 4.8 min on 16 vCPUs (AMD EPYC).", "Together these used 2.8 vCPU-hours."]}}